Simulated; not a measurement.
{"film": "hydrogenated amorphous silicon, with 10% H", "gas": "HF", "bond": "Si–H", "reaction": "Si–H + HF → Si–F + H₂", "method": "Plane-wave PAW DFT in VASP 6.6.1, at Γ, in fixed periodic cells with one molecule and no spin. The learned potential PET-MAD, with D3(BJ), proposed paths from each bond's roomiest sides, chose the bonds that DFT repeats, and chose the optimiser's steps. r²SCAN+rVV10 converged every minimum and saddle on its own forces at 400 eV, and relaxed down both sides of each saddle. Vibrations, and the energies that an outcome or a doubt quotes, are also at those settings. The other energies are single points at those structures, at 600 eV and with harder PAW datasets for most non-metals, in r²SCAN+rVV10, r²SCAN, rev-vdW-DF2 and PBE0-D3(BJ), of which the last three may prefer other structures. The top and the products were also tried as a triplet and with opposed spins, in r²SCAN+rVV10.", "cells": "The film is modelled by 6 periodic cells, with no surface, which were chosen from 20 for a low energy, a wide gap and few dangling bonds. First learned NEP potentials quenched them from the melt at a median of about 20 K/ps and a chosen density, with springs against gas molecules, and the learned PET-MAD-S 1.6 annealed those. r²SCAN, in an earlier build of our DFT code, then aged each by keeping whichever of over 100 local disturbances lowered it, and r²SCAN+rVV10 relaxed it to zero stress. This record uses 3 of them, with their atoms relaxed again in VASP.", "atoms_in_a_cell": {"H": 12, "Si": 108}, "check_against_measurements": "These reactions missed our check against the literature, which is thin, and covers only H₂O and H₂ at Si–O, Ge–O, Si–Si and Si–N. With zero-point energies, r²SCAN+rVV10's lowest energies of reaction were 0.5 to 1.6 eV under four measured enthalpies, in silica, a sodium silicate and amorphous silicon, with one sign right. That mean error of 1.1 eV, or 530% of their size, misses both our first mark of 35% and the looser 0.3 eV that replaced it. Looking afterwards, we found each measured value between our lowest and typical ones, so these quickly made cells' most strained bonds are probably weaker than those that such measurements see. Only two of three measured orders were right, as H₂ came out harder to free from silicon than from its nitride. Two barriers met their mark of 25% on average, which says little: H₂'s release from silicon was 36% too high, and SiO₂'s typical barrier for H₂O matched a value that a model only extrapolates from the growth of cracks.", "known_errors": "In 14 such reactions of small molecules, all four functionals put the top too low against CCSD(T), by 0.16 to 0.23 eV on average (12 to 18%). So their agreement doesn't bound the error, and a rate may be 10³ to 10⁴ times too high at 25 °C, though tunnelling would raise the true one. Their energies of reaction were 0.03 to 0.05 eV off (4 to 8%). At 26 bonds in films, none of them a sulphide or selenide, our second DFT code agreed in r²SCAN+rVV10 to about 0.01 eV (1 to 2%). So did a 2×2×2 mesh, but for In₂O₃ and silicon's Si–Si, where it was 0.05 to 0.08 eV higher (3 to 13%). The search can miss the molecule's lowest pose near a bond, which leaves a barrier too low. The rest is by the learned potential. In a cell twice as wide, tops moved by 0.05 eV on average (3%) and products by 0.08 eV (13%), mostly down. The choice of random bonds leaves a typical value unsure by about 0.2 eV (11% of a top, and 27% of an energy of reaction), and a lowest value depends on these cells' few most strained bonds. In eight cases of silicon's compounds with no metal, a search with twice the effort moved no lowest or median top or energy of reaction by over 0.07 eV (7% of their mean size).", "definitions": "The molecule H–Y splits across one of the film's bonds M–X, to give M–Y and X–H. Here M is Si, X is H, and Y is the molecule's F. Energies over the free gas include the strain of making room in a cell of fixed volume, which a surface would spare, and which can outweigh the bonds' own energies in a dense film or for a large molecule. The molecule reacts alone, inside the film. A second molecule, a surface, a charge or a radical can lower the barrier greatly. Other reactions, as where H goes to an atom that isn't bonded to M, weren't searched, and may be easier or end lower. These products too may lie lower once they have moved further apart. The top is the path's highest saddle, and the barrier counts from the lowest minimum found before it, which is usually the intact molecule near the bond or bound to M. Its way through the film to that minimum isn't included, and may be the slower step. The potential also proposed other forms of the molecule and of the products near the path's two ends, and the ways between those and the path weren't followed. The energy of reaction is that of the products' lowest form found, with the molecule that leaves taken to the gas. Where the film relaxed lower once the gas was taken away, energies count from that. Rates are for one bond, by harmonic transition-state theory, with no tunnelling or back reaction. Only the molecule, M, X and X's own H vibrate, none more softly than 60 cm⁻¹. A prefactor goes with the barrier as given, and so holds the zero-point term. The rate at 1 bar is the rate once there times the chance that a molecule is there, in equilibrium with an ideal gas, and free energies have each gas at 1 bar. The film needn't last at these temperatures.", "search": "The cells have 36 such bonds. The potential searched 24 at random, and 12 more whose tops or products were their cell's lowest in a quicker look at the rest. At the random ones it found a saddle at 23 and no path at 1. Those counts aren't DFT's.", "summary_eV": {"the lowest top over the free gas": {"r²SCAN+rVV10": 0.91, "r²SCAN": 1.05, "rev-vdW-DF2": 0.94, "PBE0-D3(BJ)": 1.06}, "the barrier at the bond with the lowest top": {"r²SCAN+rVV10": 1.32, "r²SCAN": 1.32, "rev-vdW-DF2": 1.34, "PBE0-D3(BJ)": 1.39}, "the lowest energy of reaction": {"r²SCAN+rVV10": -1.16, "r²SCAN": -1.12, "rev-vdW-DF2": -1.1, "PBE0-D3(BJ)": -0.94}, "a typical top over the free gas": {"r²SCAN+rVV10": 1.26, "r²SCAN": 1.41, "rev-vdW-DF2": 1.21, "PBE0-D3(BJ)": 1.43, "note": "It's over 3 bonds."}, "a typical barrier": {"r²SCAN+rVV10": 1.39, "r²SCAN": 1.39, "rev-vdW-DF2": 1.29, "PBE0-D3(BJ)": 1.48, "note": "It's over 3 bonds."}, "a typical energy of reaction": {"r²SCAN+rVV10": -1.0, "r²SCAN": -0.96, "rev-vdW-DF2": -0.92, "PBE0-D3(BJ)": -0.78, "note": "It's over 3 bonds."}}, "methods_agree_on": {"the sign of the lowest energy of reaction": true, "the sign of a typical energy of reaction": true, "the order of the bonds' tops": true, "the order of their energies of reaction": true}, "bonds": [{"cell": 2, "atoms_M_and_X": [19, 1], "chosen_for": "being typical", "outcome": "The path has one saddle. The barrier counts from another minimum of the molecule's, which lies 0.02 eV under the path's start.", "over_the_free_gas_and_the_bare_film_eV": {"before the top": {"r²SCAN+rVV10": 0.27, "r²SCAN": 0.42, "rev-vdW-DF2": 0.33, "PBE0-D3(BJ)": 0.34}, "top": {"r²SCAN+rVV10": 1.25, "r²SCAN": 1.4, "rev-vdW-DF2": 1.22, "PBE0-D3(BJ)": 1.41}, "products": {"r²SCAN+rVV10": -1.0, "r²SCAN": -0.96, "rev-vdW-DF2": -0.91, "PBE0-D3(BJ)": -0.77}}, "barrier_eV": {"r²SCAN+rVV10": 0.98, "r²SCAN": 0.99, "rev-vdW-DF2": 0.89, "PBE0-D3(BJ)": 1.08}, "r²SCAN+rVV10": {"zero-point_energies_to_add_eV": {"before the top": 0.07, "top": -0.03, "products": -0.13}, "top's_imaginary_wavenumber_with_the_rest_of_the_film_held_per_cm": 843, "bare_film": {"M's_neighbours_Å": "H 1.49, H 1.49, Si 2.34, Si 2.36", "X's_neighbours_Å": "Si 1.49", "distances_Å": {"M–X": 1.49}, "Bader_charges": {"M": 1.34, "X": -0.63}, "gap_at_Γ_eV": {"r²SCAN+rVV10": 1.36, "PBE0-D3(BJ)": 2.44}}, "before the top": {"distances_Å": {"M–X": 1.48, "M–Y": 2.85, "Y–H": 0.96, "X–H": 2.36}, "Bader_charges": {"M": 1.34, "X": -0.62, "Y": -0.81, "H": 0.7}, "Y's_neighbours_Å": "H 0.96", "gap_at_Γ_eV": {"r²SCAN+rVV10": 1.34, "PBE0-D3(BJ)": 2.42}}, "top": {"distances_Å": {"M–X": 1.67, "M–Y": 2.11, "Y–H": 1.22, "X–H": 0.97}, "Bader_charges": {"M": 1.14, "X": -0.49, "Y": -0.78, "H": 0.44}, "gap_at_Γ_eV": {"r²SCAN+rVV10": 1.34, "PBE0-D3(BJ)": 2.42}}, "products": {"distances_Å": {"M–Y": 1.63}, "Bader_charges": {"M": 1.34, "Y": -0.88}, "Y's_neighbours_Å": "Si 1.63", "gap_at_Γ_eV": {"r²SCAN+rVV10": 1.35, "PBE0-D3(BJ)": 2.43}}, "atoms_about_M_at_the_top_Å": "Si(M) 0.00 0.00 0.00; H 0.22 -1.44 0.34; H(X) -1.58 -0.48 -0.22; H(H) -1.59 0.23 -0.88; F(Y) -1.01 1.12 -1.47; Si -0.14 1.03 2.09; Si 1.96 0.34 -1.26; H -0.45 -1.75 -1.99; H -1.51 -1.73 2.24; H -1.30 3.01 -0.02; H -3.28 1.51 -0.33; H -3.41 -0.02 -1.47; Si -1.23 2.88 -3.62", "rates": {"25 °C": {"log10_prefactor_per_s": 14.5, "log10_rate_once_there_per_s": -2.2, "log10_rate_at_1_bar_per_s": -14.5, "its_range_over_the_methods": [-17.3, -14.0], "free_energy_of_reaction_eV": -1.02}, "400 °C": {"log10_prefactor_per_s": 13.7, "log10_rate_once_there_per_s": 6.3, "log10_rate_at_1_bar_per_s": -3.2, "its_range_over_the_methods": [-4.4, -2.9], "free_energy_of_reaction_eV": -0.94}, "900 °C": {"log10_prefactor_per_s": 13.4, "log10_rate_once_there_per_s": 9.2, "log10_rate_at_1_bar_per_s": 0.8, "its_range_over_the_methods": [0.1, 1.0], "free_energy_of_reaction_eV": -0.86}}}}, {"cell": 2, "atoms_M_and_X": [116, 2], "chosen_for": "being typical", "outcome": "The path has one saddle. The barrier counts from another minimum of the molecule's, which lies 0.08 eV under the path's start.", "over_the_free_gas_and_the_bare_film_eV": {"before the top": {"r²SCAN+rVV10": -0.23, "r²SCAN": -0.08, "rev-vdW-DF2": -0.18, "PBE0-D3(BJ)": -0.17}, "top": {"r²SCAN+rVV10": 1.34, "r²SCAN": 1.49, "rev-vdW-DF2": 1.28, "PBE0-D3(BJ)": 1.5}, "products": {"r²SCAN+rVV10": -0.99, "r²SCAN": -0.95, "rev-vdW-DF2": -0.91, "PBE0-D3(BJ)": -0.77}}, "barrier_eV": {"r²SCAN+rVV10": 1.57, "r²SCAN": 1.57, "rev-vdW-DF2": 1.46, "PBE0-D3(BJ)": 1.66}, "r²SCAN+rVV10": {"zero-point_energies_to_add_eV": {"before the top": 0.02, "top": -0.04, "products": -0.12}, "top's_imaginary_wavenumber_with_the_rest_of_the_film_held_per_cm": 777, "bare_film": {"M's_neighbours_Å": "H 1.50, Si 2.35, Si 2.36, Si 2.36", "X's_neighbours_Å": "Si 1.50", "distances_Å": {"M–X": 1.5}, "Bader_charges": {"M": 0.68, "X": -0.63}, "gap_at_Γ_eV": {"r²SCAN+rVV10": 1.36, "PBE0-D3(BJ)": 2.44}}, "before the top": {"distances_Å": {"M–X": 1.5, "M–Y": 4.94, "Y–H": 0.96, "X–H": 4.84}, "Bader_charges": {"M": 0.68, "X": -0.63, "Y": -0.82, "H": 0.68}, "Y's_neighbours_Å": "H 0.96", "gap_at_Γ_eV": {"r²SCAN+rVV10": 1.38, "PBE0-D3(BJ)": 2.46}}, "top": {"distances_Å": {"M–X": 1.73, "M–Y": 2.14, "Y–H": 1.29, "X–H": 0.91}, "Bader_charges": {"M": 0.45, "X": -0.44, "Y": -0.79, "H": 0.36}, "gap_at_Γ_eV": {"r²SCAN+rVV10": 1.35, "PBE0-D3(BJ)": 2.44}}, "products": {"distances_Å": {"M–Y": 1.63}, "Bader_charges": {"M": 0.7, "Y": -0.9}, "Y's_neighbours_Å": "Si 1.63", "gap_at_Γ_eV": {"r²SCAN+rVV10": 1.35, "PBE0-D3(BJ)": 2.43}}, "atoms_about_M_at_the_top_Å": "Si(M) 0.00 0.00 0.00; H(X) 0.47 1.40 -0.90; H(H) 1.18 1.37 -0.34; F(Y) 1.88 0.84 0.61; Si -0.71 0.41 2.20; Si 0.95 -2.15 0.20; Si -1.55 0.10 -1.80; H 2.25 -0.58 -2.18; H 2.17 1.57 -2.68; Si 4.48 0.28 0.07; Si 3.96 -0.74 2.06; Si 2.59 3.82 -0.62; Si 4.31 2.57 0.34", "rates": {"25 °C": {"log10_prefactor_per_s": 13.2, "log10_rate_once_there_per_s": -13.3, "log10_rate_at_1_bar_per_s": -15.8, "its_range_over_the_methods": [-18.4, -14.8], "free_energy_of_reaction_eV": -1.01}, "400 °C": {"log10_prefactor_per_s": 12.6, "log10_rate_once_there_per_s": 0.8, "log10_rate_at_1_bar_per_s": -3.6, "its_range_over_the_methods": [-4.8, -3.2], "free_energy_of_reaction_eV": -0.94}, "900 °C": {"log10_prefactor_per_s": 12.4, "log10_rate_once_there_per_s": 5.6, "log10_rate_at_1_bar_per_s": 0.7, "its_range_over_the_methods": [0.0, 0.9], "free_energy_of_reaction_eV": -0.86}}}}, {"cell": 3, "atoms_M_and_X": [35, 12], "chosen_for": "being typical", "outcome": "The path has one saddle.", "over_the_free_gas_and_the_bare_film_eV": {"before the top": {"r²SCAN+rVV10": -0.42, "r²SCAN": -0.27, "rev-vdW-DF2": -0.4, "PBE0-D3(BJ)": -0.33}, "top": {"r²SCAN+rVV10": 1.19, "r²SCAN": 1.34, "rev-vdW-DF2": 1.12, "PBE0-D3(BJ)": 1.37}, "products": {"r²SCAN+rVV10": -1.0, "r²SCAN": -0.97, "rev-vdW-DF2": -0.95, "PBE0-D3(BJ)": -0.79}}, "barrier_eV": {"r²SCAN+rVV10": 1.61, "r²SCAN": 1.61, "rev-vdW-DF2": 1.51, "PBE0-D3(BJ)": 1.71}, "r²SCAN+rVV10": {"zero-point_energies_to_add_eV": {"before the top": 0.03, "top": -0.04, "products": -0.12}, "top's_imaginary_wavenumber_with_the_rest_of_the_film_held_per_cm": 914, "bare_film": {"M's_neighbours_Å": "H 1.50, Si 2.30, Si 2.30, Si 2.36", "X's_neighbours_Å": "Si 1.50", "distances_Å": {"M–X": 1.5}, "Bader_charges": {"M": 0.63, "X": -0.63}, "gap_at_Γ_eV": {"r²SCAN+rVV10": 1.25, "PBE0-D3(BJ)": 2.33}}, "before the top": {"distances_Å": {"M–X": 1.51, "M–Y": 3.98, "Y–H": 0.94, "X–H": 1.65}, "Bader_charges": {"M": 0.43, "X": -0.65, "Y": -0.78, "H": 0.73}, "Y's_neighbours_Å": "H 0.94", "gap_at_Γ_eV": {"r²SCAN+rVV10": 1.25, "PBE0-D3(BJ)": 2.33}}, "top": {"distances_Å": {"M–X": 1.74, "M–Y": 2.11, "Y–H": 1.24, "X–H": 0.94}, "Bader_charges": {"M": 0.42, "X": -0.45, "Y": -0.77, "H": 0.41}, "gap_at_Γ_eV": {"r²SCAN+rVV10": 1.24, "PBE0-D3(BJ)": 2.32}}, "products": {"distances_Å": {"M–Y": 1.63}, "Bader_charges": {"M": 0.68, "Y": -0.88}, "Y's_neighbours_Å": "Si 1.63", "gap_at_Γ_eV": {"r²SCAN+rVV10": 1.25, "PBE0-D3(BJ)": 2.33}}, "atoms_about_M_at_the_top_Å": "Si(M) 0.00 0.00 0.00; H(X) -0.07 1.37 1.07; H(H) 0.44 1.77 0.39; F(Y) 1.00 1.71 -0.72; Si 0.74 -0.79 -2.04; Si 0.51 -1.22 1.90; Si -2.24 -0.25 0.77; H -1.29 1.65 -2.12; H 0.40 0.19 -3.10; Si -1.33 -0.26 2.97; H 2.41 1.57 1.58; H -2.08 2.71 1.11; H 0.50 2.24 -3.16", "rates": {"25 °C": {"log10_prefactor_per_s": 13.0, "log10_rate_once_there_per_s": -14.1, "log10_rate_at_1_bar_per_s": -14.2, "its_range_over_the_methods": [-16.4, -12.6], "free_energy_of_reaction_eV": -1.03}, "400 °C": {"log10_prefactor_per_s": 12.2, "log10_rate_once_there_per_s": 0.2, "log10_rate_at_1_bar_per_s": -2.5, "its_range_over_the_methods": [-3.9, -2.0], "free_energy_of_reaction_eV": -0.96}, "900 °C": {"log10_prefactor_per_s": 11.9, "log10_rate_once_there_per_s": 5.0, "log10_rate_at_1_bar_per_s": 1.3, "its_range_over_the_methods": [0.5, 1.6], "free_energy_of_reaction_eV": -0.89}}}}, {"cell": 3, "atoms_M_and_X": [80, 1], "chosen_for": "low products", "outcome": "The path has one saddle.", "over_the_free_gas_and_the_bare_film_eV": {"before the top": {"r²SCAN+rVV10": -0.36, "r²SCAN": -0.22, "rev-vdW-DF2": -0.3, "PBE0-D3(BJ)": -0.29}, "top": {"r²SCAN+rVV10": 1.08, "r²SCAN": 1.23, "rev-vdW-DF2": 0.98, "PBE0-D3(BJ)": 1.31}, "products": {"r²SCAN+rVV10": -1.16, "r²SCAN": -1.12, "rev-vdW-DF2": -1.1, "PBE0-D3(BJ)": -0.94}}, "barrier_eV": {"r²SCAN+rVV10": 1.44, "r²SCAN": 1.46, "rev-vdW-DF2": 1.28, "PBE0-D3(BJ)": 1.6}, "r²SCAN+rVV10": {"zero-point_energies_to_add_eV": {"before the top": 0.04, "top": -0.05, "products": -0.12}, "top's_imaginary_wavenumber_with_the_rest_of_the_film_held_per_cm": 860, "bare_film": {"M's_neighbours_Å": "H 1.50, Si 2.30, Si 2.32, Si 2.32", "X's_neighbours_Å": "Si 1.50", "distances_Å": {"M–X": 1.5}, "Bader_charges": {"M": 0.93, "X": -0.64}, "gap_at_Γ_eV": {"r²SCAN+rVV10": 1.25, "PBE0-D3(BJ)": 2.33}}, "before the top": {"distances_Å": {"M–X": 1.52, "M–Y": 3.56, "Y–H": 0.96, "X–H": 1.41}, "Bader_charges": {"M": 0.49, "X": -0.66, "Y": -0.8, "H": 0.71}, "Y's_neighbours_Å": "H 0.96", "gap_at_Γ_eV": {"r²SCAN+rVV10": 1.26, "PBE0-D3(BJ)": 2.33}}, "top": {"distances_Å": {"M–X": 1.73, "M–Y": 2.2, "Y–H": 1.19, "X–H": 0.98}, "Bader_charges": {"M": 0.53, "X": -0.5, "Y": -0.77, "H": 0.46}, "gap_at_Γ_eV": {"r²SCAN+rVV10": 1.24, "PBE0-D3(BJ)": 2.3}}, "products": {"distances_Å": {"M–Y": 1.63}, "Bader_charges": {"M": 0.84, "Y": -0.89}, "Y's_neighbours_Å": "Si 1.63", "gap_at_Γ_eV": {"r²SCAN+rVV10": 1.28, "PBE0-D3(BJ)": 2.35}}, "atoms_about_M_at_the_top_Å": "Si(M) 0.00 0.00 0.00; H(X) -1.48 0.71 -0.55; H(H) -1.82 0.50 0.35; F(Y) -1.67 0.06 1.44; Si 0.65 -0.70 -2.08; Si 0.93 2.04 0.56; Si 1.24 -1.46 1.42; H -3.54 -0.38 -0.68; Si -0.14 -1.65 3.25", "rates": {"25 °C": {"log10_prefactor_per_s": 13.7, "log10_rate_once_there_per_s": -10.7, "log10_rate_at_1_bar_per_s": -11.4, "its_range_over_the_methods": [-15.3, -9.6], "free_energy_of_reaction_eV": -1.18}, "400 °C": {"log10_prefactor_per_s": 12.9, "log10_rate_once_there_per_s": 2.1, "log10_rate_at_1_bar_per_s": -1.7, "its_range_over_the_methods": [-3.4, -0.9], "free_energy_of_reaction_eV": -1.12}, "900 °C": {"log10_prefactor_per_s": 12.6, "log10_rate_once_there_per_s": 6.4, "log10_rate_at_1_bar_per_s": 1.8, "its_range_over_the_methods": [0.8, 2.2], "free_energy_of_reaction_eV": -1.05}}}}, {"cell": 3, "atoms_M_and_X": [81, 2], "chosen_for": "a low top", "outcome": "The path has 2 saddles.", "over_the_free_gas_and_the_bare_film_eV": {"before the top": {"r²SCAN+rVV10": -0.42, "r²SCAN": -0.27, "rev-vdW-DF2": -0.4, "PBE0-D3(BJ)": -0.33}, "top": {"r²SCAN+rVV10": 0.91, "r²SCAN": 1.05, "rev-vdW-DF2": 0.94, "PBE0-D3(BJ)": 1.06}, "products": {"r²SCAN+rVV10": -1.03, "r²SCAN": -0.98, "rev-vdW-DF2": -0.94, "PBE0-D3(BJ)": -0.78}}, "barrier_eV": {"r²SCAN+rVV10": 1.32, "r²SCAN": 1.32, "rev-vdW-DF2": 1.34, "PBE0-D3(BJ)": 1.39}, "r²SCAN+rVV10": {"zero-point_energies_to_add_eV": {"before the top": 0.04, "top": -0.02, "products": -0.13}, "top's_imaginary_wavenumber_with_the_rest_of_the_film_held_per_cm": 157, "each_step's_start,_saddle_and_end_over_the_path's_start,_at_the_search's_settings,_eV": [[0.0, 1.25, 0.74], [0.74, 1.07, 0.17]], "bare_film": {"M's_neighbours_Å": "H 1.49, H 1.49, Si 2.30, Si 2.30", "X's_neighbours_Å": "Si 1.49", "distances_Å": {"M–X": 1.49}, "Bader_charges": {"M": 1.36, "X": -0.65}, "gap_at_Γ_eV": {"r²SCAN+rVV10": 1.25, "PBE0-D3(BJ)": 2.33}}, "before the top": {"distances_Å": {"M–X": 1.49, "M–Y": 4.65, "Y–H": 0.94, "X–H": 4.4}, "Bader_charges": {"M": 1.43, "X": -0.65, "Y": -0.78, "H": 0.73}, "Y's_neighbours_Å": "H 0.94", "gap_at_Γ_eV": {"r²SCAN+rVV10": 1.25, "PBE0-D3(BJ)": 2.33}}, "top": {"distances_Å": {"M–X": 1.64, "M–Y": 2.74, "Y–H": 1.27, "X–H": 0.92}, "Bader_charges": {"M": 0.55, "X": -0.48, "Y": -0.84, "H": 0.41}, "other_bonds_changed": {"made": {"Si–F(Y)": 1}}, "gap_at_Γ_eV": {"r²SCAN+rVV10": 1.05, "PBE0-D3(BJ)": 2.11}}, "products": {"distances_Å": {"M–Y": 1.63}, "Bader_charges": {"M": 1.31, "Y": -0.9}, "Y's_neighbours_Å": "Si 1.63", "gap_at_Γ_eV": {"r²SCAN+rVV10": 1.24, "PBE0-D3(BJ)": 2.32}}, "atoms_about_M_at_the_top_Å": "Si(M) 0.00 0.00 0.00; H -0.04 0.99 -1.11; H(X) 1.59 -0.40 -0.09; H(H) 1.83 0.41 0.29; Si -1.01 -1.89 -0.65; Si -0.45 0.81 2.10; H 1.06 -2.02 1.40; F(Y) 2.13 1.54 0.79; H -1.62 2.51 -0.04; H 2.21 1.52 -1.53; H -0.09 2.25 2.24; Si 2.71 0.69 -2.65; Si 3.91 1.96 1.02; Si 3.49 2.57 3.19", "rates": {"25 °C": {"log10_prefactor_per_s": 12.5, "log10_rate_once_there_per_s": -9.9, "log10_rate_at_1_bar_per_s": -10.0, "its_range_over_the_methods": [-11.9, -10.0], "free_energy_of_reaction_eV": -1.06}, "400 °C": {"log10_prefactor_per_s": 11.7, "log10_rate_once_there_per_s": 1.8, "log10_rate_at_1_bar_per_s": -1.1, "its_range_over_the_methods": [-2.2, -1.1], "free_energy_of_reaction_eV": -0.98}, "900 °C": {"log10_prefactor_per_s": 11.4, "log10_rate_once_there_per_s": 5.7, "log10_rate_at_1_bar_per_s": 1.8, "its_range_over_the_methods": [1.2, 1.8], "free_energy_of_reaction_eV": -0.91}}}}, {"cell": 3, "atoms_M_and_X": [81, 9], "chosen_for": "a low top", "outcome": "The path has 2 saddles. The barrier counts from another minimum of the molecule's, which lies 0.06 eV under the path's start.", "over_the_free_gas_and_the_bare_film_eV": {"before the top": {"r²SCAN+rVV10": -0.41, "r²SCAN": -0.27, "rev-vdW-DF2": -0.4, "PBE0-D3(BJ)": -0.33}, "top": {"r²SCAN+rVV10": 1.04, "r²SCAN": 1.17, "rev-vdW-DF2": 1.01, "PBE0-D3(BJ)": 1.17}, "products": {"r²SCAN+rVV10": -1.03, "r²SCAN": -0.98, "rev-vdW-DF2": -0.94, "PBE0-D3(BJ)": -0.78}}, "barrier_eV": {"r²SCAN+rVV10": 1.45, "r²SCAN": 1.45, "rev-vdW-DF2": 1.41, "PBE0-D3(BJ)": 1.51}, "r²SCAN+rVV10": {"zero-point_energies_to_add_eV": {"before the top": 0.04, "top": -0.03, "products": -0.13}, "top's_imaginary_wavenumber_with_the_rest_of_the_film_held_per_cm": 509, "each_step's_start,_saddle_and_end_over_the_path's_start,_at_the_search's_settings,_eV": [[0.0, 1.31, 0.71], [0.7, 1.1, -0.08]], "bare_film": {"M's_neighbours_Å": "H 1.49, H 1.49, Si 2.30, Si 2.30", "X's_neighbours_Å": "Si 1.49", "distances_Å": {"M–X": 1.49}, "Bader_charges": {"M": 1.36, "X": -0.63}, "gap_at_Γ_eV": {"r²SCAN+rVV10": 1.25, "PBE0-D3(BJ)": 2.33}}, "before the top": {"distances_Å": {"M–X": 1.49, "M–Y": 4.68, "Y–H": 0.94, "X–H": 3.85}, "Bader_charges": {"M": 1.42, "X": -0.63, "Y": -0.78, "H": 0.72}, "Y's_neighbours_Å": "H 0.94", "gap_at_Γ_eV": {"r²SCAN+rVV10": 1.25, "PBE0-D3(BJ)": 2.33}}, "top": {"distances_Å": {"M–X": 1.66, "M–Y": 2.72, "Y–H": 1.29, "X–H": 0.93}, "Bader_charges": {"M": 0.65, "X": -0.47, "Y": -0.82, "H": 0.41}, "other_bonds_changed": {"made": {"Si–F(Y)": 1}}, "gap_at_Γ_eV": {"r²SCAN+rVV10": 1.14, "PBE0-D3(BJ)": 2.2}}, "products": {"distances_Å": {"M–Y": 1.63}, "Bader_charges": {"M": 1.22, "Y": -0.9}, "Y's_neighbours_Å": "Si 1.63", "gap_at_Γ_eV": {"r²SCAN+rVV10": 1.24, "PBE0-D3(BJ)": 2.32}}, "atoms_about_M_at_the_top_Å": "Si(M) 0.00 0.00 0.00; H 1.46 -0.12 -0.24; H(X) -0.18 1.30 -1.01; H(H) 0.46 1.78 -0.53; H 0.46 -1.72 1.08; Si -1.50 -1.40 -1.00; Si -0.90 1.04 1.84; F(Y) 1.33 2.36 0.22; H -0.56 2.49 1.92; H 1.74 1.89 -1.92; H -2.17 2.77 -0.42; H -0.40 3.43 -1.45; Si 3.23 2.34 0.58; Si 3.44 4.13 -0.91", "rates": {"25 °C": {"log10_prefactor_per_s": 12.7, "log10_rate_once_there_per_s": -11.8, "log10_rate_at_1_bar_per_s": -11.9, "its_range_over_the_methods": [-13.7, -11.3], "free_energy_of_reaction_eV": -1.06}, "400 °C": {"log10_prefactor_per_s": 11.8, "log10_rate_once_there_per_s": 0.9, "log10_rate_at_1_bar_per_s": -2.0, "its_range_over_the_methods": [-3.0, -1.8], "free_energy_of_reaction_eV": -0.98}, "900 °C": {"log10_prefactor_per_s": 11.5, "log10_rate_once_there_per_s": 5.3, "log10_rate_at_1_bar_per_s": 1.3, "its_range_over_the_methods": [0.7, 1.4], "free_energy_of_reaction_eV": -0.9}}}}], "run_times": ["r²SCAN+rVV10 relaxation of the film alone, in VASP, 3 runs (120 atoms): 260 to 339 s each on 16 vCPUs (AMD EPYC, Intel Xeon).", "a search for the reaction's paths with the learned potential PET-MAD and D3(BJ), 3 runs (122 atoms): 1,397 to 2,132 s each on 8 vCPUs (Intel Xeon).", "r²SCAN+rVV10 search for the saddle and its two sides, in VASP, with the learned potential PET-MAD choosing the steps, 6 runs (122 atoms): 2,270 to 7,263 s each on 16 vCPUs (AMD EPYC, Intel Xeon).", "r²SCAN+rVV10 relaxation of the products, in VASP, with the learned potential PET-MAD choosing the steps, 12 runs (120 atoms): 225 to 1,001 s each on 16 vCPUs (AMD EPYC, Intel Xeon).", "single points in r²SCAN+rVV10, then rev-vdW-DF2, then r²SCAN, then PBE0-D3(BJ), in VASP, 22 runs (2 to 122 atoms): 162 to 2,897 s each on 16 vCPUs (AMD EPYC, Intel Xeon).", "r²SCAN+rVV10 vibrations of the reacting atoms, by finite differences, in VASP, 24 runs (120 to 122 atoms): 784 to 2,984 s each on 16 vCPUs (AMD EPYC, Intel Xeon).", "r²SCAN+rVV10 single points with no spin, opposed spins and as a triplet, in VASP, 12 runs (120 to 122 atoms): 656 to 1,154 s each on 16 vCPUs (AMD EPYC, Intel Xeon).", "r²SCAN+rVV10 relaxation of the film once the gas is taken out, in VASP, with the learned potential PET-MAD choosing the steps, 6 runs (120 atoms): 244 to 533 s each on 16 vCPUs (AMD EPYC, Intel Xeon).", "r²SCAN+rVV10 relaxation and vibrations of the free gas, in VASP, 2 runs (2 atoms): 198 to 341 s each on 16 vCPUs (AMD EPYC, Intel Xeon)."]}